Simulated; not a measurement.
{"formula": "Rb2InCrI6", "space_group": "I4/m", "property": "magnetic ground state among collinear orders", "method": {"name": "r²SCAN+U+rVV10 (U = 1 eV on Cr)", "program": "dft", "known_error": "On oxides and halides with a U in our tests, it told rightly whether a magnet has a net moment or is an antiferromagnet in 158 of 184, missed measured ordered moments by 0.3 μB on average, and gave an order to 10 of 11 that really have none. Its competing phases and elements may have used any of our builds. Put on one zero, their energies agreed within 0.13 meV per atom in nine of ten, but about one magnetic run in fifty ended in another state."}, "notes": ["The moments are spins alone, and a site's is that within a sphere whose radius is about 0.4 of its atom's shortest bond.", "A label such as I1 counts that element's sites, in the structure's order.", "The values with spin–orbit coupling rest on a further run, with no atom moved and the spins started along c. All the others leave it out."], "caution": "Some of these results are doubtful; see the notes after them.", "values": {"magnetic_order": "antiferromagnetic", "kind_of_order_is_decided_in_this_method": true, "net_moment_μB_per_formula_unit": 0.0, "site_moments_μB": {"In": [0.09, -0.09], "Cr": [3.76, -3.76], "I1": [0.06, -0.06]}, "with_spin_orbit": {"sizes_of_spin_moments_μB": {"Cr": 3.75}}, "without_it_on_the_same_k_points": {"sizes_of_spin_moments_μB": {"Cr": 3.74}}, "list_of_orders": [{"order": "the ground state's order (spins opposed in none of the Cr–Cr pairs at 8.09 Å and all at 8.32 Å)", "energy_meV_per_magnetic_atom": -136}, {"order": "spins opposed in all of the Cr–Cr pairs at 8.09 Å and half at 8.32 Å", "energy_meV_per_magnetic_atom": -92}, {"order": "spins opposed in half of the Cr–Cr pairs at 8.09 Å and half at 8.32 Å", "energy_meV_per_magnetic_atom": -91}, {"order": "parallel spins", "energy_meV_per_magnetic_atom": 0}]}, "structure": {"cell": {"a": 8.087, "c": 12.075}, "sites": [["Rb", "4d", 0, 0.5, 0.25], ["In", "2a", 0, 0, 0], ["Cr", "2b", 0, 0, 0.5], ["I", "4e", 0, 0, 0.2518], ["I", "8h", 0.2054, 0.3202, 0]], "relaxed_in": "r²SCAN+U+rVV10 (U = 1 eV on Cr)", "starting_structure": "a calculated one from the Alexandria database"}, "ground_state": {"method": "r²SCAN+U+rVV10", "program": "dft", "energy_above_hull_meV_per_atom": 45}, "notes_on_the_results": {"notes": ["By their coarse meshes of k-points, the list's energies can be several meV off.", "The crystal's relaxation began in space group R-3 with 10 atoms in the primitive cell, and didn't keep that symmetry, though it ended within 0.03 Å of some that it had lacked.", "Spins are parallel out to 8.09 Å, and opposed in all of the Cr–Cr pairs at 8.32 Å and in none at 11.44 Å. The spins form alternating (001) layers, 6.0 Å apart. With its spins parallel, the net moment is 3.79 μB per formula unit, which counts the spin outside the spheres too.", "This is the lowest state found from 12 collinear starts. The list's distances and energies, per Cr, are from rougher runs with fewer k-points, on one structure close to the final one. With the two compared states relaxed and with the full k-points, this state lies 129 meV per Cr below parallel spins.", "Parallel spins gain 18.4 meV per Cr by a distortion that changes the crystal's symmetry, to which an opposed order led, and the comparison allows for that.", "The electrons with a U may settle in several states, and this is the lowest that a search found in this cell.", "The crystal comes out as a metal with its U, which suits insulators: a U favours moments, and an order of charges or orbitals that would open a gap can be missed."]}}